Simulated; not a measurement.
{"formula": "ZnGa2Te4", "space_group": "I-4", "property": "point defect", "of": {"defect": "Ga on Zn's site"}, "method": {"name": "DD-RSH-CAM supercell at one k-point, with the atoms held where r²SCAN+rVV10 left them after a search in PBEsol, and corrected for its size", "program": "VASP 6.6.1, with our DFT code for the band gap and the permittivities, and pydefect 0.10.1 for the correction"}, "notes": ["Charges from +1 to −1 were calculated, in a supercell of 56 atoms whose images lie 11.9 Å apart. There, at one mean-value k-point, away from Γ, VASP relaxed eleven defect structures with PBEsol, and then, with r²SCAN+rVV10, the best at each charge that the defect held. A relaxation stops, often at its first step in the second functional, once it is predicted to gain under 4 meV more in the first or 8 meV in the second, and that gain is counted. One that runs out of steps may have up to 50 meV left. The size correction (after Kumagai and Oba) uses a static permittivity of 11.4 to 11.9 by axis.", "Only the nearest neighbours are listed, so longer bonds may be left out.", "The remaining notes are on the crystal's structure and ground state.", "The gap in r²SCAN+rVV10 is typically 20 to 30% too narrow, by our tests.", "With spin–orbit coupling a gap in r²SCAN+rVV10 is usually too narrow, so it needn't be nearer the real one than the gap without."], "caution": "Some of these results are doubtful; see the notes after them.", "structure": {"cell": {"a": 5.971, "c": 11.811}, "sites": [["Zn", "2a", 0, 0, 0], ["Ga", "2b", 0, 0, 0.5], ["Ga", "2c", 0, 0.5, 0.25], ["Te", "8g", 0.2327, 0.2645, 0.6335]], "relaxed_in": "r²SCAN+rVV10", "starting_structure": "a calculated one from the Materials Project"}, "values": {"host_band_gap_eV": 1.97, "stable_charges": [1, 0, -1], "transition_levels": [{"charges": "+1/0", "above_valence_band_eV": null, "below_conduction_band_eV": null}, {"charges": "0/-1", "above_valence_band_eV": null, "below_conduction_band_eV": null}]}, "ground_state": {"method": "r²SCAN+rVV10", "program": "our DFT code", "energy_above_hull_meV_per_atom": 0, "magnetic_order": "none"}, "notes_on_the_results": {"notes": ["VASP then ran DD-RSH-CAM on three of the defect's structures and on the perfect cell, with the atoms held. Those are the states that were stable in r²SCAN or might become so, and the hybrid hasn't tested any other charge. The valence-band top is the perfect cell's highest level, moved by r²SCAN's step from its k-point to the true top, and the gap of 2.0 eV is DD-RSH-CAM's by our DFT code. These values leave out spin–orbit coupling, which narrows the ground state's gap by 0.27 eV. DD-RSH-CAM's share of exact exchange falls from 100% at short range to 11% at long range, which is the inverse of the crystal's electronic permittivity, and is half way between at 0.4 Å.", "A carrier is widely spread in the hybrid. In so small a cell its exchange with itself and the size correction then make its level too deep, so that isn't settled.", "As the Fermi level rises through the gap, the defect's charge goes from +1 to 0, then −1. (+1/0) isn't settled, and came out 1.75 eV above the valence-band top and 0.22 eV below the conduction-band bottom. (0/−1) isn't settled, and came out 1.76 eV above the valence-band top and 0.21 eV below the conduction-band bottom.", "Counting from the valence-band top, the study from r²SCAN+rVV10's energies, in HSE06's gap of 1.8 eV, has (+1/−1) at 1.52 eV. That puts (+1/−1) 0.28 eV below HSE06's conduction-band bottom.", "At a charge of +1, it has 4 Te at 2.66 Å, where Zn had 4 Te at 2.65 Å. At a charge of 0, with one unpaired electron and 36% of the atoms' spin on one Ga and one Te, it has 4 Te at 2.72 Å, where Zn had 4 Te at 2.65 Å. At a charge of −1, it has 4 Te at 2.83 to 2.94 Å, where Zn had 4 Te at 2.65 Å, and lies 0.6 Å off the site.", "At a charge of 0 a carrier has a wide orbital, which in so small a cell gains up to 0.17 eV too much by exchange with itself, so it may be bound that much less."], "on_the_method": {"known_error": "This sort of defect wasn't checked systematically, but donors' levels deeper than 0.1 eV were 0.4 eV from measured ones on average, and anion vacancies' 0.2 eV."}}, "run_times": {"this_property": ["Our DFT code, r²SCAN DFPT permittivity and Born charges with their ground state (7 atoms, 75 k-points, 7×7×7 k-mesh for the density and further k-points of its own for the field's response): 2.4 min on 4 vCPUs (Intel Xeon 6975P-C).", "Our DFT code, RPA@r²SCAN dielectric matrix at one q-point with its ground state (7 atoms, 4 k-points, 878 empty bands, 150 eV screening cutoff): 18 s on 16 vCPUs (AMD EPYC).", "Our DFT code, DD-RSH-CAM single point (7 atoms, 75 k-points): 63 s on 16 vCPUs (AMD EPYC).", "Our DFT code, DD-RSH-CAM's screened stand-in single point with band energies (7 atoms, 75 k-points, bands at 4 k-points): 98 s on 16 vCPUs (AMD EPYC).", "Our DFT code, r²SCAN single point, 2 runs (7 atoms): 6 s (4×4×4 k-mesh) and 13 s (200 k-points) on 4 vCPUs.", "Our DFT code, r²SCAN single point with band energies, 2 runs (7 atoms, 4×4×4 k-mesh): 8 s (bands at 27 k-points) and 18 s (bands at 62 k-points) on 4 vCPUs.", "Our DFT code, HSE06 single point with band energies (7 atoms, 75 k-points, bands at 4 k-points): 1.8 min on 16 vCPUs (AMD EPYC).", "Our DFT code, r²SCAN single point with band energies (7 atoms, 5×5×5 k-mesh, bands at 4 k-points): 9 s on 4 vCPUs (AMD EPYC).", "Our DFT code, r²SCAN DFPT Γ-point phonons, permittivity and Born charges with their ground state (7 atoms, 75 k-points, 7×7×7 k-mesh for the density and further k-points of its own for the field's response): 65 s on 16 vCPUs (AMD EPYC).", "pydefect, finite-size charge corrections, 15 runs: 2 to 3 s each on 4 vCPUs, summing to 31 s.", "Its runs, timed or not, include those on the perfect crystal, and the semilocal search for the defect's structures."]}}